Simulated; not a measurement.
{"formula": "CsCaTaS4", "space_group": "P2_1/m", "property": "orbital make-up of the electronic states", "method": {"name": "r²SCAN+rVV10, with Löwdin's projections of the states", "program": "our DFT code", "known_error": "In our tests on 61 crystals, our DFT code and VASP agreed within 0.05 eV on a centre and 1 point on a share nine times in ten, but another choice of orbitals often changes a share by 10 to 60% of itself, and typically moves a centre by 0.1 eV, or by 0.3 for an early metal's d and 0.7 for a metal's p."}, "notes": ["Our DFT code projects the states on free atoms' orbitals, made orthogonal by Löwdin's method, and our own script averages over energy, so counts and shares are approximate.", "A shell's centre is the mean energy of the middle 80% of its filled states, over all its element's atoms, and its marks are the means around their 10% and 90% points. Its count includes its share of the bonds, so a formally empty shell has one too.", "Energies are from the valence-band top, and states are counted down to −17 eV. A shell may have gaps between its marks, so its centre is a mean and needn't be a level. Weight in a distant band can pull a mark far out, and the centre too.", "The shares of the highest filled and the lowest empty state are means over any states that are degenerate with them. Those within 0.3 eV can differ, since a flatter band nearby can outweigh that state.", "The rest of the states lies in shells that aren't named, such as most elements' outer s, or in no orbital, as between the atoms. Most metals' empty p shells aren't projected on, so their neighbours' counts and shares take in part of that weight.", "The empty d shell of Ca is projected on for the shares, and not for the counts.", "The empty d shell of Cs isn't projected on, so the other atoms' shares take in part of that weight.", "The d shell of Ca is wide enough to take in part of the neighbours' states, so its weight in the filled states can be too high.", "These states are calculated without spin–orbit coupling, which would split Cs 5p and Ta 5d.", "The remaining notes are on the crystal's structure and ground state.", "The gap in r²SCAN+rVV10 is typically 20 to 30% too narrow, by our tests."], "structure": {"cell": {"a": 6.703, "b": 6.925, "c": 9.421, "beta": 108.53}, "sites": [["Cs", "2e", 0.2353, 0.25, 0.4392], ["Ca", "2e", 0.2765, 0.25, 0.9538], ["Ta", "2e", 0.7198, 0.25, 0.8341], ["S", "2e", 0.9181, 0.25, 0.6784], ["S", "2e", 0.9328, 0.25, 0.0725], ["S", "4f", 0.5043, 0.0056, 0.2027]], "relaxed_in": "r²SCAN+rVV10", "starting_structure": "a calculated one from the Alexandria database"}, "values": {"filled_shells": {"Cs 5p": {"electrons_per_atom": 6.0, "centre_eV": -7.27, "lower_mark_eV": -7.4, "upper_mark_eV": -7.1}, "Ta 5d": {"electrons_per_atom": 3.7, "centre_eV": null, "lower_mark_eV": null, "upper_mark_eV": -1.6}, "S 3p": {"electrons_per_atom": 4.8, "centre_eV": -1.63, "lower_mark_eV": -2.9, "upper_mark_eV": -0.5}}, "shares_within_0.3_eV_of_the_valence_band_top_percent": {"S 3p": 96, "Ca 3d": 2, "Ta 5d": 1, "the rest": 2}, "shares_within_0.3_eV_of_the_conduction_band_bottom_percent": {"Ta 5d": 57, "S 3p": 20, "Ca 3d": 9, "the rest": 14}, "shares_of_the_highest_filled_state_percent": {"S 3p": 97, "Ca 3d": 2, "the rest": 2}, "shares_of_the_lowest_empty_state_percent": {"Ta 5d": 62, "S 3p": 17, "Ca 3d": 7, "the rest": 14}}, "ground_state": {"method": "r²SCAN+rVV10", "program": "our DFT code", "energy_above_hull_meV_per_atom": 41, "magnetic_order": "none"}, "notes_on_the_results": {"notes": ["Part of Ta 5d lies far down, among the s bands, which pull its lower mark down to −8.6 eV, and can pull its centre too, which comes out at −2.67 eV, so neither is given as a value.", "The highest energy at which Cs 5p holds most of the states is −7.13 eV, and the next band begins 3.70 eV above that."]}, "run_times": {"this_property": ["Our DFT code, r²SCAN+rVV10 single point with density of states, 2 runs (14 atoms, 48 k-points, 504-point k-mesh for the density of states): 35 to 95 s each on 16 vCPUs (Intel Xeon).", "Of these, the runs added for the analysis of the shells (methods run: r²SCAN+rVV10) used 25 vCPU-minutes.", "Of these, the runs added for the analysis of the band edges (methods run: r²SCAN+rVV10) used 9.3 vCPU-minutes.", "A calculation may also rest on runs that weren't added for it."]}}